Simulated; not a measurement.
{"formula": "Bi2Ge3O9", "space_group": "P6_3/m", "property": "relaxed structure and ground state", "method": {"name": "HSEsol", "program": "dft", "in_general": "The crystal is relaxed with density functional theory in a plane-wave PAW code, using HSEsol, a hybrid of PBEsol with a quarter of exact exchange at short range, with spin. DFT starts from a learned potential's guess (PET-MAD or PET-OMat) where that lies near the starting structure, and from the starting structure too where the guess goes far. A few collinear magnetic orders are tried wherever a moment survives, and the relaxation keeps the starting symmetry unless such an order lowers it. All this is at 0 K, for perfectly ordered crystals, without zero-point energy, spin–orbit coupling, a Hubbard U or long-range dispersion forces. Here r²SCAN relaxes each crystal first and searches its magnetic orders. HSEsol then relaxes it again on a coarser k-mesh, and its energy is corrected to the usual mesh by the change that r²SCAN shows between the two. In HSE06, where we tested it, that leaves an error of about 2 meV per atom in an insulator, and up to 20 in a metal. Where both functionals give a crystal no moments and a gap of over 0.15 eV, and r²SCAN shows that the coarser mesh displaces its structure, that is corrected in the same way.", "caveats": ["Spin–orbit coupling, which is left out, may narrow this gap. In our tests on 266 insulators with bismuth, pooled over methods from PBE and r²SCAN to hybrids and G₀W₀, it took 0.45 eV off the gap in the median, and up to 1.7.", "HSEsol keeps HSE06's screening length, which HSE06's authors chose partly by its agreement with 13 solids' measured band gaps, and this crystal may have been among them."]}, "values": {"volume_Å3_per_atom": 14.7, "density_g_per_cm3": 6.29, "formation_energy_eV_per_atom": -1.597, "band_gap_eV": 4.56, "least_direct_gap_eV": 4.56, "magnetic_order": "none"}, "structure": {"cell": {"a": 6.943, "c": 9.86}, "sites": [["Bi", "4f", "1/3", "2/3", 0.0256], ["Ge", "6h", 0.2921, 0.0741, 0.25], ["O", "6h", 0.0657, 0.8, 0.25], ["O", "12i", 0.0794, 0.6501, 0.6032]], "relaxed_in": "HSEsol", "starting_structure": "a measured one from the Crystallography Open Database", "before_relaxation": {"space_group": "P6_3/m", "cell": {"a": 7.006, "c": 9.786}, "sites": [["Bi", "4f", "1/3", "2/3", 0.0264], ["Ge", "6h", 0.2917, 0.0778, 0.25], ["O", "6h", 0.07, 0.803, 0.25], ["O", "12i", 0.082, 0.651, 0.605]]}}, "measured": ["Measured at an unlisted temperature: a = 7.006 Å and c = 9.786 Å (Zeitschrift für Kristallographie, 1979; COD 9008278). The relaxed volume is 1.1% smaller. In the measured cell, the relaxed fractional coordinates put every atom within 0.03 Å of its measured place."], "notes_on_the_results": {"notes": ["Relaxed Bi₂Ge₃O₉: space group P6_3/m, 28 atoms in the primitive cell, 14.70 Å³ per atom, 6.29 g/cm³", "Neighbours: Bi has 6 O (3 at 2.13 and 3 at 2.71 Å) [BiO₃ trigonal pyramid]. Ge has 4 O (2 at 1.72, 1 at 1.74 and 1 at 1.76 Å) [GeO₄ tetrahedron, angles 102 to 114°]. O1 has 2 Ge at 1.74 and 1.76 Å (129° apart). O2 has 1 Ge at 1.72 Å and 2 Bi at 2.13 and 2.71 Å. The shortest Ge–Ge distance is 3.16 Å and Bi–Ge 3.56 Å.", "The strongest bonds, judged by their lengths, form layers, but the longer bonds between those, of which the shortest is Bi–O at 2.71 Å, add up to enough for the network to count as three-dimensional. They wouldn't if all were about 0.1 Å longer, so calling it three-dimensional says little about how firmly the layers hold.", "Formation energy: −1.597 eV per atom, from rhombohedral Bi (space group R-3m), Ge (space group Fd-3m) and O₂ molecules.", "Magnetism: no moments.", "r²SCAN had relaxed the crystal to 15.02 Å³ per atom.", "Band gap (HSEsol): 4.56 eV, direct, at Γ. Spin–orbit coupling, which is left out, may narrow this gap. In our tests on 266 insulators with bismuth, pooled over methods from PBE and r²SCAN to hybrids and G₀W₀, it took 0.45 eV off the gap in the median, and up to 1.7. On this structure r²SCAN's gap is 3.84 eV, and direct."]}, "run_times": {"this_calculation": ["r²SCAN single point, 2 runs (28 atoms): 6 s (48 k-points, spin-polarised) and 7 s (108 k-points) on 16 vCPUs (AMD EPYC).", "r²SCAN single point (28 atoms, 18 k-points): 8 s on 4 vCPUs (AMD EPYC).", "r²SCAN relaxation (28 atoms, 48 k-points, 6 steps): 33 s on 16 vCPUs (Intel Xeon).", "r²SCAN relaxation (28 atoms, 108 k-points, 2 steps): 3 s on one H100 GPU.", "HSEsol relaxation (28 atoms, 18 k-points, 8 steps): 5.8 min on 16 vCPUs (AMD EPYC).", "r²SCAN single point with band energies (28 atoms, 48 k-points, bands at 38 k-points): 8 s on 16 vCPUs (AMD EPYC).", "r²SCAN single point with band energies (28 atoms, 48 k-points, bands at 3 k-points): 10 s on 4 vCPUs (AMD EPYC).", "HSEsol single point (28 atoms, 18 k-points): 69 s on 16 vCPUs (Intel Xeon).", "Together these used 2.1 vCPU-hours and 3 s of an H100."]}}